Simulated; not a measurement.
{"formula": "C12H12N10O10S2Zn", "space_group": "P-1", "property": "band gap under pressure", "method": {"name": "r²SCAN+rVV10, from cells of slightly less and more volume with the shape and atoms relaxed, at 0 K", "program": "dft", "known_error": "In our tests of r²SCAN on nine mostly stiff crystals without moments, the gap's dE/d ln V was on average 1.0 eV from the measured one and its dE/dP 7 meV per GPa, though a soft crystal's error per GPa can be many times that."}, "notes": ["Its molecules, chains or layers are only weakly bound to one another, so the modulus, and any slope per GPa, is rough.", "The remaining notes are on the crystal's structure and ground state.", "The gap in r²SCAN+rVV10 is typically 20 to 30% too narrow, by our tests."], "caution": "Some of these results are doubtful; see the notes after them.", "values": {"gap_slope_with_pressure_meV_per_GPa": 23.3, "gap_slope_with_log_volume_eV": -0.38, "least_direct_gap_slope_with_log_volume_eV": -0.47, "hydrostatic_bulk_modulus_GPa": 16.2}, "structure": {"cell": {"a": 6.534, "b": 8.744, "c": 9.95, "alpha": 64.37, "beta": 77.02, "gamma": 82.52}, "sites": [["Zn", "1a", 0, 0, 0], ["C", "2i", 0.0341, 0.3672, 0.7294], ["C", "2i", 0.1604, 0.5018, 0.6577], ["C", "2i", 0.163, 1.0003, 0.6709], ["C", "2i", 0.2664, 0.7831, 0.8574], ["C", "2i", 0.2701, 0.3131, 0.8686], ["C", "2i", 0.2847, 0.9034, 0.6057], ["O", "2i", 0.2851, 0.9183, 0.0902], ["O", "2i", 0.3224, 0.0732, 0.2052], ["O", "2i", 0.3487, 0.7985, 0.3193], ["O", "2i", 0.3911, 0.3513, 0.4344], ["O", "2i", 0.4047, 0.4773, 0.1538], ["N", "2i", 0.1048, 0.2512, 0.859], ["N", "2i", 0.1526, 0.9243, 0.8263], ["N", "2i", 0.3106, 0.4666, 0.7474], ["N", "2i", 0.319, 0.9314, 0.2064], ["N", "2i", 0.352, 0.7649, 0.7263], ["H", "2i", 0.1042, 0.6551, 0.3008], ["H", "2i", 0.0844, 0.1208, 0.6159], ["H", "2i", 0.1649, 0.6148, 0.5534], ["H", "2i", 0.2956, 0.6934, 0.9674], ["H", "2i", 0.3303, 0.9152, 0.4904], ["H", "2i", 0.3626, 0.2546, 0.9567], ["S", "2i", 0.4985, 0.5971, 0.717]], "relaxed_in": "r²SCAN+rVV10", "starting_structure": "a measured one from the Crystallography Open Database"}, "ground_state": {"method": "r²SCAN+rVV10", "program": "dft", "energy_above_hull_meV_per_atom": 444, "band_gap_eV": 3.74, "magnetic_order": "none"}, "notes_on_the_results": {"notes": ["With 2% less and more volume (steps of 0.02 in ln V), and the shape and atoms relaxed, the pressure changes by +0.34 and −0.30 GPa, which is a bulk modulus of 16.2 GPa. Each 1% of volume changes a by 0.77%, b by 0.09% and c by 0.20%, and the angles too.", "The r²SCAN+rVV10 gap changes by +6 meV when squeezed and by −9 meV when stretched, so dE/d ln V is −0.38 eV and dE/dP is 23.3 meV per GPa.", "The least direct gap changes by +8 meV when squeezed and by −11 meV when stretched, so its dE/d ln V is −0.47 eV and its dE/dP is 29.0 meV per GPa.", "A slope of under 1 eV in the volume is within the method's error, so even its sign is unsure."]}, "run_times": {"this_property": ["r²SCAN+rVV10 relaxation in a fixed cell, 11 runs (47 atoms, 80 k-points): from 26 s (1 step) to 1.7 min (9 steps) on 16 vCPUs (AMD EPYC), summing to 13 min.", "r²SCAN+rVV10 single point with band energies, 3 runs (47 atoms, 24 k-points): from 23 s (bands at 80 k-points) to 23 s (bands at 81 k-points) on 16 vCPUs (AMD EPYC), summing to 69 s.", "Together these used 3.7 vCPU-hours."]}}